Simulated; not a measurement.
{"formula": "Na2Cr2SbS6", "space_group": "C2/m", "property": "magnetic ground state among collinear orders", "method": {"name": "r²SCAN", "program": "dft", "known_error": "On insulators without a U in our tests, it told rightly whether a magnet has a net moment or is an antiferromagnet in 124 of 135, missed measured ordered moments by 0.4 μB on average, and gave an order to 9 of 22 that really have none. Its competing phases and elements may have used any of our builds. Put on one zero, their energies agreed within 0.13 meV per atom in nine of ten, but about one magnetic run in fifty ended in another state."}, "notes": ["The moments are spins alone, and a site's is that within a sphere whose radius is about 0.4 of its atom's shortest bond.", "A label such as S1 counts that element's sites, in the structure's order.", "The values with spin–orbit coupling rest on a further run, with no atom moved and the spins started along c. All the others leave it out."], "caution": "Some of these results are doubtful; see the notes after them.", "values": {"magnetic_order": "ferromagnetic", "kind_of_order_is_decided_in_this_method": false, "net_moment_μB_per_formula_unit": 5.0, "magnetisation_T": 0.26, "site_moments_μB": {"Cr": 2.68, "Sb": -0.09, "S1": -0.12, "S2": -0.11}, "with_spin_orbit": {"sizes_of_spin_moments_μB": {"Cr": 2.68}, "net_spin_moment_μB_per_formula_unit": 5.0}, "without_it_on_the_same_k_points": {"sizes_of_spin_moments_μB": {"Cr": 2.68}, "net_spin_moment_μB_per_formula_unit": 5.0}, "list_of_orders": [{"order": "parallel spins", "energy_meV_per_magnetic_atom": 0}, {"order": "spins opposed in none of the Cr–Cr pairs at 3.61 Å and half at 6.93 Å", "energy_meV_per_magnetic_atom": 0.1}, {"order": "spins opposed in none of the Cr–Cr pairs at 3.61 Å and all at 6.93 Å", "energy_meV_per_magnetic_atom": 0.2}, {"order": "spins opposed in half of the Cr–Cr pairs at 3.61 Å and none at 6.93 Å", "energy_meV_per_magnetic_atom": 108}, {"order": "spins opposed in all of the Cr–Cr pairs at 3.61 Å and all at 6.93 Å", "energy_meV_per_magnetic_atom": 117}]}, "structure": {"cell": {"a": 6.246, "b": 10.944, "c": 6.932, "beta": 106.94}, "sites": [["Na", "4g", 0, 0.1617, 0], ["Cr", "4h", 0, 0.3327, 0.5], ["Sb", "2c", 0, 0, 0.5], ["S", "4i", 0.2893, 0, 0.2963], ["S", "8j", 0.2405, 0.1783, 0.7011]], "relaxed_in": "r²SCAN", "starting_structure": "a calculated one from the Alexandria database"}, "ground_state": {"method": "r²SCAN", "program": "dft", "energy_above_hull_meV_per_atom": 1}, "notes_on_the_results": {"notes": ["By their coarse meshes of k-points, the list's energies can be several meV off.", "The magnetic order is undecided, since the lowest states are too close to rank with confidence. One of them has opposed spins and no net moment, and the values are for another.", "This is the lowest state found from 14 collinear starts. The list's distances and energies, per Cr, are from rougher runs with fewer k-points, on the structure relaxed from parallel spins. With the full k-points, and relaxed only where that promised a gain, the best other state of short period (spins opposed in none of the pairs at 3.61 Å and all at 6.93 Å) lies 0.2 meV per Cr higher. An order that turns over less often, as with two layers up and two down, or unevenly, as with one spin in four, lies closer to parallel spins, at +0.1 meV per Cr with the full k-points, but isn't counted as the best other state. In the rougher runs, an opposed order at +0.2 meV per Cr has a gap in r²SCAN that is 0.09 eV wider than parallel spins'. The list leaves out further states, from +108 up.", "Without a U, the gap in r²SCAN of a compound with moments on an open d shell can be several times too narrow."]}}